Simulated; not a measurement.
{"formula": "La2Cu2O5", "space_group": "Pbam", "property": "altermagnetism and spin splitting", "method": {"name": "r²SCAN", "program": "dft", "known_error": "Its classing of a given order agreed with a second analysis for all 137 antiferromagnets in our tests, so it is as sure as the calculated order and structure."}, "notes": ["The remaining notes are on the crystal's structure and ground state.", "r²SCAN can choose the wrong magnetic order, or give one to a crystal that really has none."], "caution": "The crystal's structure or ground state is in some doubt; see the notes after the results.", "values": {"is_altermagnet": false, "largest_spin_moment_within_a_sphere_μB": 0.51, "best_other_order_less_best_altermagnet_meV_per_magnetic_atom": -94}, "structure": {"cell": {"a": 5.472, "b": 10.504, "c": 3.883}, "sites": [["La", "4g", 0.193, 0.1382, 0], ["Cu", "4h", 0.2056, 0.3945, 0.5], ["O", "2b", 0, 0, 0.5], ["O", "4g", 0.2135, 0.3964, 0], ["O", "4h", 0.0768, 0.7113, 0.5]], "relaxed_in": "r²SCAN", "starting_structure": "a measured one from the Crystallography Open Database"}, "ground_state": {"method": "r²SCAN", "program": "dft", "energy_above_hull_meV_per_atom": 13, "magnetic_order": "antiferromagnetic"}, "notes_on_the_results": {"notes": ["In the calculated order, spins are opposed in all of the Cu–Cu pairs at 3.16 Å and in all at 3.88 Å. The real crystal's pattern can be another.", "It isn't an altermagnet, since a translation takes one spin's atoms to the other's, which makes the two spins' bands the same at every k-point. Of the orders that were searched, the best altermagnet lies 94 meV per Cu higher. That compares the best order of each sort on the structure and k-points of the search's rougher runs, and so leaves out what each gains by relaxing.", "The remaining notes are on the crystal's structure and ground state.", "Without a U, the gap in r²SCAN of a compound with moments on an open d shell can be several times too narrow."]}}